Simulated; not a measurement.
{"formula": "Al2O3", "space_group": "Pna2_1", "property": "point defect", "of": {"defect": "interstitial Li"}, "method": {"name": "HSE06 supercell at one k-point, with the atoms held where r²SCAN left them after a search in PBEsol, and corrected for its size", "program": "VASP 6.6.1, with our DFT code for the band gap and the permittivities, and pydefect 0.10.1 for the correction", "known_error": "This sort of defect wasn't checked systematically, but donors' levels deeper than 0.1 eV were 0.3 eV from measured ones on average, and anion vacancies' 0.5 eV."}, "notes": ["Charges from +1 to −1 were calculated, in a supercell of 80 atoms whose images lie 9.6 Å apart. There, at one mean-value k-point, away from Γ, VASP relaxed ten defect structures with PBEsol, and then, with r²SCAN, the best at each charge that the defect held. A relaxation stops, often at its first step in the second functional, once it is predicted to gain under 4 meV more in the first or 8 meV in the second, and that gain is counted. One that runs out of steps may have up to 50 meV left. The size correction (after Kumagai and Oba) uses a static permittivity of 11.0 to 11.5 by axis.", "Only its likeliest places were calculated, so a lower one may have been missed. Only the nearest neighbours are listed, so longer bonds may be left out.", "The remaining notes are on the crystal's structure and ground state.", "A real form can lie above another if it is made at high pressure or temperature. DFT can also misrank two forms, as r²SCAN puts rutile above anatase, and hcp Co above bcc.", "The gap in r²SCAN is typically 20 to 30% too narrow, by our tests."], "caution": "Some of these results are doubtful; see the notes after them.", "values": {"host_band_gap_eV": 7.0, "stable_charges": [1, 0], "transition_levels": [{"charges": "+1/0", "above_valence_band_eV": 6.96, "below_conduction_band_eV": 0.04, "kind": "shallow donor"}]}, "structure": {"cell": {"a": 4.837, "b": 8.312, "c": 8.937}, "sites": [["Al", "4a", 0.1732, 0.0305, 0], ["Al", "4a", 0.1837, 0.66, 0.0098], ["Al", "4a", 0.1861, 0.346, 0.7881], ["Al", "4a", 0.177, 0.3476, 0.2007], ["O", "4a", 0.0204, 0.8243, 0.1288], ["O", "4a", 0.0216, 0.4881, 0.6353], ["O", "4a", 0.0186, 0.1685, 0.1411], ["O", "4a", 0.1567, 0.6686, 0.3742], ["O", "4a", 0.157, 0.999, 0.4054], ["O", "4a", 0.1567, 0.3388, 0.3997]], "relaxed_in": "r²SCAN", "starting_structure": "a measured one from the Crystallography Open Database"}, "ground_state": {"method": "r²SCAN", "program": "our DFT code", "energy_above_hull_meV_per_atom": 25, "magnetic_order": "none"}, "notes_on_the_results": {"notes": ["VASP then ran HSE06 on three of the defect's structures and on the perfect cell, with the atoms held. Those are the states that were stable in r²SCAN or might become so, and the hybrid hasn't tested any other charge. The valence-band top is the perfect cell's highest level, moved by r²SCAN's step from its k-point to the true top, and the gap of 7.0 eV is HSE06's by our DFT code.", "As the Fermi level rises through the gap, the defect's charge goes from +1 to 0. (+1/0) is shallow: no deeper state of its electron was found, and a hydrogen-like model with a calculated band mass of 0.39 free-electron masses binds it by roughly 0.041 eV. No negative state was found to be stable in the gap (though the crossing (+1/−1) lies only 0.07 eV inside the conduction band).", "Counting from the valence-band top, the study from r²SCAN's energies, in the same gap, has (+1/0) shallow, about 0.041 eV from the conduction-band bottom by a hydrogen-like model.", "At a charge of +1, it has 6 O at 1.87 to 2.19 Å, and one Al atom has moved 1.5 Å away from it.", "In HSE06 some of the charge is in a band at a charge of 0, so that state is left out.", "These further numbers aren't settled. A state at a charge of 0 isn't counted, since some of the charge is in a band. If it is counted, then by HSE06's own states, at +1, 0 and −1, (+1/0) lies 0.52 eV inside the conduction band. The energy of so spread an electron depends on the cell. At its one k-point, the perfect crystal's lowest empty level lies 0.80 eV above the conduction-band bottom, and the electron gains up to 0.18 eV by exchange with itself.", "A shallow level's depth isn't the hybrid's own, since the model takes its mass and permittivity from the study in r²SCAN. HSE06 often makes so wide a gap too narrow, by a few tenths of an eV or, in the widest, by over 2 eV, so levels may lie further from one edge or both than is given, and one just inside the true gap may be missed.", "The remaining notes are on the crystal's structure and ground state.", "The crystal lies 25 meV per atom above another structure of this formula, a measured one (COD 2300448) in space group R-3c."]}, "run_times": {"this_property": ["Our DFT code, r²SCAN single point (40 atoms, 24 k-points): 17 s on 4 vCPUs (AMD EPYC).", "Our DFT code, HSE06 single point (40 atoms, 16 k-points): 67 s on 16 vCPUs (AMD EPYC).", "Our DFT code, r²SCAN single point with band energies (40 atoms, 54 k-points, bands at 4 k-points): 10 s on 16 vCPUs (AMD EPYC).", "Our DFT code, r²SCAN DFPT Γ-point phonons, permittivity and Born charges with their ground state (40 atoms, 24 k-points, further k-points of its own for the field's response): 94 s on 16 vCPUs (AMD EPYC).", "pydefect, finite-size charge corrections, 11 runs: 2 to 3 s each on 4 vCPUs, summing to 23 s.", "Its runs, timed or not, include those on the perfect crystal, and the semilocal search for the defect's structures."]}}